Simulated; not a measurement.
{"material": "amorphous SiO₂/largely crystalline HfO₂ with an oxide layer of 75% Zr and 25% Hg", "family": "dipole layers between amorphous silica and largely crystalline hafnia", "design": {"dopant": "Zr", "codopant": "Hg", "share": 25}, "added_cations_1e14_per_cm2": {"Hg": 1.81, "Zr": 5.44}, "method": "Learned potentials made this structure. NEP89 quenched the two films, and PET-MAD relaxed them, and then, with every mass set to 25 u, melted the middle of the stack at 5000 K, held it at 3200 K for 4.5 ps, cooled it to 1400 K in 9 ps and then to 100 K, and relaxed it. r²SCAN at 500 eV (PAW, Γ point, dipole correction) then relaxed it for up to 12 steps, towards 0.12 eV/Å. Atoms tagged 0 stayed where the potentials put them, and those tagged 2 moved as one body. The undoped stacks' and crystalline oxides' values were calculated beforehand in the DFT code, with the same PAW files. A threshold shift is the vacuum step of a blank, which is the same stack with a layer of HfO₂, less this stack's.", "check_against_measurements": "This method missed its check: for six elements, differences between mean shifts were 0.32 V off, where 0.25 was allowed and predicting no change gives 0.44. That supports a large change's direction, and not its size. The other quantities are unchecked. No measured shift was compared for Hg. No measured shift was compared for Zr.", "limits": "There is no silicon channel, gate metal or fixed charge, and the layer was put at the interface by hand. The potentials have no explicit long-range electrostatics. PET-MAD's energies favour large dipoles more than r²SCAN's do, so it probably exaggerates differences between layers. The slab's free faces can set its gap. The melt's height is fixed by an assumed volume for each oxide, which the added thickness mostly repeats.", "note": "This is one small glass. Its step scatters from glass to glass by 0.6 to 1.2 V, depending on the layer, so only the mean of many is a prediction. A state's shares are as the DFT code divides it among the atoms, and another division would give other shares.", "zero_of_the_shifts": "The blank only adds HfO₂ to HfO₂, which should shift nothing, yet its vacuum step lies 0.26 ± 0.05 V from that of the stack with no layer, for an unknown cause. So the zero of these shifts is unsure by about that much, and those from the blank were mostly more negative than the measured ones.", "threshold_shift_of_all_cells_V": {"mean": -0.465, "standard_error": 0.078, "cells": 104, "mean_from_the_stack_with_no_layer": -0.166}, "left_out_of_the_mean_because": "the gap was under 0.2 eV", "r2SCAN": {"vacuum_step_hafnia_less_silica_eV": 0.596, "slab_gap_eV": 0.052, "highest_filled_state_shares": {"O": 0.93, "Si": 0.0, "Hf": 0.06, "Zr": 0.01, "Hg": 0.0}, "lowest_empty_state_shares": {"O": 0.44, "Si": 0.02, "Hf": 0.01, "Zr": 0.03, "Hg": 0.5}, "threshold_shift_V": -1.562, "largest_force_left_eV_per_angstrom": 0.523, "dopants": {"Hg": {"effective_coordination_number": 4.06, "oxygen_bond_angstrom": 2.324, "share_of_its_oxygens_on_Si": 0.75, "share_of_its_oxygens_on_Hf": 0.25}, "Zr": {"effective_coordination_number": 4.87, "oxygen_bond_angstrom": 2.063, "share_of_its_oxygens_on_Si": 0.5, "share_of_its_oxygens_on_Hf": 0.63}}, "Si_O_Si_bridges": 39, "oxygens_on_one_Si": 18, "O_O_bonds": 0}, "structure_from_the_learned_potentials": {"cell_angstrom": [10.5, 10.5, 29.0], "elements": "O Si Si Si O O O Si O O O O O O O Si O O Si Si O O Si O O Si O O Si O Si O Si O Si O O O Si O O O O O Si Si O O O Si O O O O Si O O Si O O O O O Si O Si O Si Si Si O O O O Hf O O O Hf Hf O Hf O Hf Hf O O Hf O O O O Hf O O O O Hf Hf O O O Hf O O Hf O O O O Hf O Hf Hf O O Hf Hf Hf O O O O O O O O O Hf O O Hf Hf Hf Hf O O O O Hf O O O O O Zr O Zr O Zr Zr O O Zr Hg O O O O O Zr O Hg O O O", "tags": "0001010110010101001110110111000101111000000100001001010101111010110001011212121111122222121211121222222211212221121212112122121111212212112221111111111111111111111111", "positions_angstrom": [[7.743, 0.365, 5.551], [9.655, 6.299, 8.17], [7.18, 1.645, 6.427], [9.854, 5.347, 11.015], [1.966, 5.513, 5.754], [2.935, 4.01, 9.719], [10.245, 7.582, 7.385], [2.668, 9.457, 10.278], [1.41, 2.38, 10.854], [6.762, 8.245, 5.357], [7.498, 1.3, 8.004], [9.639, 1.332, 10.507], [8.402, 5.485, 7.52], [2.906, 7.974, 10.903], [0.429, 5.288, 8.092], [6.942, 8.059, 14.85], [3.124, 0.401, 6.778], [3.268, 7.054, 7.516], [9.346, 2.392, 16.369], [2.002, 3.852, 11.037], [4.343, 6.055, 12.29], [9.973, 4.476, 5.8], [4.328, 7.15, 11.108], [3.182, 0.718, 16.28], [5.882, 6.712, 7.344], [8.91, 6.508, 13.68], [5.493, 8.249, 11.377], [6.836, 10.152, 10.166], [1.796, 0.036, 7.648], [5.55, 1.588, 6.227], [4.544, 6.226, 8.102], [1.353, 10.277, 10.838], [3.195, 3.532, 8.194], [9.342, 6.3, 9.763], [9.179, 2.318, 11.772], [7.761, 1.843, 12.367], [9.119, 3.887, 11.222], [1.057, 1.199, 8.542], [6.973, 10.341, 8.554], [4.412, 6.795, 5.218], [4.245, 4.676, 7.72], [9.366, 8.758, 5.366], [4.045, 2.17, 8.303], [9.641, 6.318, 12.273], [7.913, 9.271, 5.946], [8.308, 4.665, 6.122], [7.144, 5.593, 5.319], [2.264, 9.379, 8.693], [2.634, 3.903, 12.499], [2.872, 6.86, 5.938], [5.365, 10.351, 8.196], [4.691, 6.447, 9.679], [7.734, 9.245, 7.595], [4.058, 10.272, 10.57], [6.051, 6.814, 5.733], [0.919, 5.042, 10.891], [7.751, 3.126, 6.096], [5.54, 9.867, 11.203], [0.09, 1.438, 15.893], [2.36, 0.744, 13.581], [10.223, 2.016, 12.98], [1.903, 3.441, 7.182], [7.8, 7.737, 13.502], [0.908, 4.65, 6.659], [9.859, 6.784, 14.951], [2.278, 8.034, 14.978], [0.64, 10.018, 6.677], [0.274, 8.526, 6.186], [4.538, 0.976, 7.345], [0.714, 1.137, 10.157], [1.712, 7.989, 5.548], [6.366, 9.57, 15.045], [2.231, 6.826, 13.949], [2.183, 5.832, 21.961], [10.088, 5.992, 19.564], [10.156, 2.337, 21.754], [0.923, 0.545, 20.043], [2.184, 9.332, 21.964], [5.812, 3.167, 16.175], [2.356, 4.023, 17.739], [9.047, 10.168, 14.404], [4.918, 5.893, 19.686], [2.67, 7.416, 16.438], [3.649, 9.331, 23.361], [6.314, 0.588, 22.259], [7.429, 2.339, 21.962], [4.901, 5.837, 21.777], [6.314, 7.586, 22.26], [8.894, 7.63, 19.913], [4.944, 0.585, 23.734], [0.395, 4.021, 20.152], [7.76, 4.088, 23.778], [4.869, 9.264, 19.671], [3.51, 9.174, 18.098], [6.306, 2.052, 17.973], [7.426, 9.338, 21.965], [1.364, 2.337, 18.19], [3.649, 2.331, 23.361], [8.906, 2.336, 23.342], [10.198, 7.586, 23.709], [7.758, 0.589, 23.777], [10.154, 5.835, 21.754], [3.648, 5.831, 23.359], [4.901, 9.337, 21.778], [6.027, 9.417, 17.976], [10.273, 2.161, 19.616], [2.501, 7.581, 23.778], [6.137, 0.479, 20.119], [2.501, 4.081, 23.777], [4.944, 7.583, 23.735], [1.069, 0.581, 22.242], [1.501, 5.674, 18.48], [9.903, 9.253, 19.589], [1.069, 4.081, 22.24], [3.702, 0.881, 19.382], [2.501, 0.581, 23.782], [4.904, 2.581, 19.411], [8.906, 5.835, 23.342], [3.998, 0.375, 14.509], [9.769, 3.92, 16.171], [10.2, 4.083, 23.71], [2.23, 4.374, 15.805], [10.197, 0.586, 23.71], [4.944, 4.085, 23.736], [6.031, 7.616, 20.173], [4.902, 2.338, 21.779], [3.588, 4.248, 19.499], [3.519, 7.467, 19.944], [2.299, 0.468, 18.031], [4.211, 3.171, 17.43], [2.184, 2.33, 21.964], [9.789, 8.552, 16.303], [1.068, 7.582, 22.24], [8.905, 9.336, 23.342], [7.432, 0.462, 18.48], [7.428, 5.837, 21.963], [0.93, 9.368, 17.97], [0.88, 7.735, 20.105], [7.759, 7.586, 23.776], [6.314, 4.087, 22.26], [10.154, 9.336, 21.754], [8.822, 0.526, 19.958], [9.047, 2.02, 17.947], [8.866, 9.692, 17.716], [7.928, 2.044, 15.588], [2.124, 7.603, 18.474], [6.072, 4.156, 20.128], [0.433, 0.595, 14.168], [4.803, 6.584, 17.794], [7.318, 0.733, 14.03], [8.675, 5.538, 16.61], [10.144, 7.109, 17.56], [5.561, 1.643, 14.784], [3.045, 4.978, 14.121], [5.843, 3.394, 10.941], [3.662, 8.92, 14.796], [0.976, 9.045, 15.039], [4.793, 4.269, 14.745], [5.635, 7.132, 15.061], [6.906, 4.687, 16.61], [4.826, 8.152, 16.648], [8.768, 5.056, 18.532], [6.172, 5.349, 13.139], [5.668, 0.078, 12.642], [8.027, 5.194, 14.084], [7.873, 7.702, 16.151]]}, "structure_after_r2SCAN": {"cell_angstrom": [10.5, 10.5, 29.0], "elements": "O Si Si Si O O O Si O O O O O O O Si O O Si Si O O Si O O Si O O Si O Si O Si O Si O O O Si O O O O O Si Si O O O Si O O O O Si O O Si O O O O O Si O Si O Si Si Si O O O O Hf O O O Hf Hf O Hf O Hf Hf O O Hf O O O O Hf O O O O Hf Hf O O O Hf O O Hf O O O O Hf O Hf Hf O O Hf Hf Hf O O O O O O O O O Hf O O Hf Hf Hf Hf O O O O Hf O O O O O Zr O Zr O Zr Zr O O Zr Hg O O O O O Zr O Hg O O O", "tags": "0001010110010101001110110111000101111000000100001001010101111010110001011212121111122222121211121222222211212221121212112122121111212212112221111111111111111111111111", "positions_angstrom": [[7.743, 0.365, 5.551], [9.655, 6.299, 8.17], [7.18, 1.645, 6.427], [9.975, 5.533, 11.017], [1.966, 5.513, 5.754], [2.947, 4.005, 9.711], [10.245, 7.582, 7.385], [2.591, 9.529, 10.276], [1.326, 2.455, 10.895], [6.762, 8.245, 5.357], [7.498, 1.3, 8.004], [9.561, 1.529, 10.383], [8.402, 5.485, 7.52], [2.87, 8.059, 10.907], [0.429, 5.288, 8.092], [7.109, 8.456, 14.662], [3.124, 0.401, 6.778], [3.268, 7.054, 7.516], [9.526, 2.798, 16.187], [2.051, 3.876, 11.029], [4.428, 6.166, 12.226], [9.973, 4.476, 5.8], [4.319, 7.294, 11.07], [3.302, 1.13, 16.112], [5.882, 6.712, 7.344], [9.088, 6.907, 13.551], [5.415, 8.448, 11.426], [6.81, 10.225, 10.164], [1.796, 0.036, 7.648], [5.55, 1.588, 6.227], [4.544, 6.226, 8.102], [1.262, 10.353, 10.828], [3.195, 3.532, 8.194], [9.409, 6.4, 9.75], [9.037, 2.541, 11.599], [7.524, 2.236, 12.125], [9.166, 4.119, 11.184], [1.057, 1.199, 8.542], [6.973, 10.341, 8.554], [4.412, 6.795, 5.218], [4.245, 4.676, 7.72], [9.366, 8.758, 5.366], [4.045, 2.17, 8.303], [9.867, 6.621, 12.187], [7.913, 9.271, 5.946], [8.308, 4.665, 6.122], [7.144, 5.593, 5.319], [2.264, 9.379, 8.693], [2.879, 3.899, 12.405], [2.872, 6.86, 5.938], [5.365, 10.351, 8.196], [4.705, 6.565, 9.666], [7.734, 9.245, 7.595], [3.959, 10.394, 10.492], [6.051, 6.814, 5.733], [1.036, 5.127, 10.989], [7.751, 3.126, 6.096], [5.447, 10.049, 11.125], [0.261, 1.851, 15.646], [2.467, 1.116, 13.408], [9.866, 2.038, 12.907], [1.903, 3.441, 7.182], [7.998, 8.144, 13.322], [0.908, 4.65, 6.659], [10.011, 7.188, 14.825], [2.443, 8.369, 14.778], [0.64, 10.018, 6.677], [0.274, 8.526, 6.186], [4.538, 0.976, 7.345], [0.652, 1.222, 10.131], [1.712, 7.989, 5.548], [6.549, 9.99, 14.772], [2.372, 7.156, 13.746], [2.322, 6.233, 21.742], [10.188, 6.371, 19.372], [10.295, 2.738, 21.536], [1.05, 0.918, 19.79], [2.323, 9.734, 21.745], [5.922, 3.502, 16.066], [2.457, 4.384, 17.691], [9.217, 10.384, 14.482], [5.049, 6.265, 19.501], [2.828, 7.734, 16.218], [3.789, 9.732, 23.142], [6.453, 0.99, 22.04], [7.568, 2.741, 21.743], [5.04, 6.239, 21.558], [6.453, 7.988, 22.041], [9.005, 8.02, 19.737], [5.084, 0.986, 23.515], [0.565, 4.402, 19.876], [7.899, 4.49, 23.559], [4.968, 9.668, 19.474], [3.622, 9.545, 17.858], [6.416, 2.413, 17.756], [7.566, 9.739, 21.746], [1.471, 2.685, 17.966], [3.788, 2.732, 23.142], [9.045, 2.738, 23.123], [10.338, 7.988, 23.49], [7.897, 0.991, 23.558], [10.294, 6.237, 21.535], [3.787, 6.233, 23.14], [5.04, 9.738, 21.559], [6.128, 9.796, 17.751], [10.393, 2.547, 19.424], [2.64, 7.982, 23.559], [6.25, 0.887, 19.888], [2.641, 4.483, 23.558], [5.084, 7.984, 23.516], [1.209, 0.983, 22.023], [1.612, 6.078, 18.251], [10.014, 9.648, 19.43], [1.208, 4.483, 22.021], [3.821, 1.244, 19.186], [2.64, 0.982, 23.563], [5.042, 2.96, 19.28], [9.045, 6.237, 23.123], [4.092, 0.715, 14.397], [9.898, 4.326, 15.961], [10.339, 4.484, 23.491], [2.369, 4.748, 15.69], [10.336, 0.988, 23.491], [5.084, 4.486, 23.517], [6.139, 8.013, 19.928], [5.041, 2.74, 21.56], [3.682, 4.606, 19.377], [3.63, 7.839, 19.69], [2.401, 0.831, 17.887], [4.338, 3.623, 17.272], [2.323, 2.732, 21.745], [9.932, 8.961, 16.174], [1.208, 7.984, 22.021], [9.044, 9.737, 23.123], [7.561, 0.842, 18.3], [7.567, 6.238, 21.744], [1.012, 9.734, 17.697], [0.991, 8.135, 19.877], [7.898, 7.987, 23.557], [6.453, 4.488, 22.041], [10.294, 9.738, 21.536], [8.938, 0.939, 19.768], [9.189, 2.401, 17.731], [8.957, 10.062, 17.556], [8.114, 2.391, 15.403], [2.209, 7.99, 18.241], [6.202, 4.543, 19.877], [0.588, 0.842, 14.037], [4.985, 6.915, 17.573], [7.632, 1.07, 13.958], [8.779, 5.925, 16.461], [10.225, 7.457, 17.389], [5.742, 1.986, 14.564], [3.071, 5.278, 14.007], [5.176, 2.986, 12.396], [3.811, 9.275, 14.594], [1.156, 9.398, 14.846], [4.854, 4.464, 14.436], [5.785, 7.549, 14.808], [6.997, 5.048, 16.32], [4.994, 8.489, 16.507], [8.857, 5.408, 18.343], [6.318, 5.842, 13.1], [5.552, 0.48, 12.443], [8.177, 5.603, 13.914], [7.97, 8.088, 15.992]]}, "run_times": ["melt and quench of 2 cells with the learned potential PET-MAD, 64 runs (166 atoms): 2,075 to 6,027 s each on 4 vCPUs (AMD EPYC, Intel Xeon).", "r²SCAN relaxation, 120 runs (166 atoms): 161 to 1,134 s each on 16 vCPUs (AMD EPYC, Intel Xeon).", "HSE06 single point, 3 runs (166 atoms): 475 to 554 s each on 16 vCPUs (AMD EPYC)."]}